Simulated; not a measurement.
{"material": "amorphous Mo₅₁W₄₉", "nominal_atomic_percent": {"Mo": 51.0, "W": 49.0}, "how_its_cells_were_made": "The learned potential PET-MAD-S 1.6 cooled 6 melts of about 100 atoms (starting temperature 2600 to 3000 K) at 21 to 210 K/ps, with its pressure corrected to DFT's, to 45% of their starting temperature, and then to 300 K in a few ps. VASP, in r²SCAN at one k-point, without spin, then relaxed each glass's atoms and volume at 0 K. So fast a quench leaves more disorder than a real glass has, and the composition may really crystallise or unmix.", "cell": "Number 3 of 5. One cell's values scatter about the glass's.", "atoms_in_the_cell": {"Mo": 51, "W": 49}, "structure": {"method": "A learned potential's quench, relaxed in r²SCAN by VASP.", "cubic_cell_side_angstrom": 11.777, "positions_angstrom": {"Mo": [[2.61, 0.1, 1.8], [10.39, 1.7, 0.55], [4.71, 3.71, 8.78], [0.49, 4.1, 4.87], [4.54, 1.23, 11.08], [1.53, 4.41, 2.35], [7.83, 6.27, 10.01], [2.52, 6.13, 0.07], [10.85, 9.12, 11.66], [8.4, 2.3, 4.59], [4.75, 2.81, 6.04], [8.2, 1.02, 8.11], [9.52, 5.88, 2.27], [6.36, 7.84, 5.88], [9.95, 3.24, 7.26], [10.78, 0.4, 7.68], [3.68, 2.56, 1.89], [0.33, 9.85, 9.6], [1.29, 7.84, 7.92], [6.63, 7.21, 3.09], [1.81, 8.96, 0.41], [5.8, 0.54, 1.33], [6.03, 6.0, 8.36], [6.54, 5.14, 4.96], [7.34, 0.14, 3.36], [3.43, 4.6, 4.19], [3.45, 3.8, 11.19], [8.82, 4.05, 0.11], [3.41, 0.72, 6.68], [4.46, 10.63, 8.97], [1.1, 3.87, 9.67], [0.42, 9.43, 2.51], [6.02, 3.49, 0.35], [4.3, 0.37, 3.92], [6.79, 9.43, 1.32], [0.19, 5.13, 7.68], [4.96, 5.91, 10.82], [5.7, 2.64, 3.46], [2.45, 11.2, 10.66], [7.17, 8.38, 8.45], [9.83, 11.66, 10.51], [2.98, 1.73, 9.09], [4.1, 10.08, 5.8], [11.38, 9.8, 7.01], [8.07, 2.05, 1.82], [2.11, 10.61, 7.73], [1.44, 11.42, 4.8], [0.89, 1.94, 7.14], [7.65, 3.71, 9.31], [0.2, 6.85, 1.24], [6.8, 10.96, 10.31]], "W": [[6.54, 10.46, 7.15], [7.44, 4.46, 2.68], [2.37, 2.14, 4.42], [3.13, 8.38, 10.05], [9.58, 4.63, 5.1], [8.08, 9.55, 4.05], [5.73, 8.39, 10.57], [10.28, 3.43, 2.78], [11.04, 7.1, 6.25], [7.21, 3.37, 6.83], [1.67, 2.04, 0.01], [4.52, 5.54, 6.46], [10.19, 7.74, 8.89], [10.21, 0.12, 3.11], [8.7, 11.2, 1.04], [8.83, 7.08, 4.51], [2.02, 6.34, 5.88], [9.08, 10.27, 8.59], [4.25, 7.42, 4.42], [2.9, 5.82, 8.8], [10.15, 2.5, 9.79], [9.47, 8.55, 2.02], [3.03, 9.61, 3.02], [8.88, 8.73, 6.54], [2.29, 7.01, 2.81], [4.47, 7.79, 1.25], [11.58, 4.25, 0.29], [8.57, 5.92, 7.29], [11.06, 1.66, 5.01], [2.48, 3.79, 6.91], [0.25, 11.4, 0.57], [9.87, 6.67, 11.57], [5.72, 1.26, 8.45], [5.53, 9.77, 3.54], [0.6, 1.85, 2.52], [8.35, 8.88, 10.99], [1.64, 8.82, 5.26], [7.19, 6.55, 0.7], [6.34, 0.75, 5.76], [10.22, 5.03, 9.49], [7.59, 1.57, 10.96], [0.56, 6.88, 10.29], [0.49, 0.89, 9.78], [4.1, 8.14, 7.48], [9.06, 11.49, 5.78], [4.43, 10.29, 0.33], [4.62, 5.21, 1.88], [11.6, 6.74, 3.82], [10.71, 9.38, 4.54]]}}, "density": {"method": "The volume that VASP's r²SCAN gave after the learned potential's quench.", "known_error": "Against 31 measured amorphous metals it was 3% high on average, and its root-mean-square error in a change was 9%.", "g_per_cm3": 14.1}, "resistivity": {"method": "Calculated by the Kubo–Greenwood formula, in r²SCAN without spin, by our plane-wave PAW DFT code, at 500 eV on a shifted 3×3×3 mesh. The formula's delta function is broadened to a half-width of 0.1 eV at 1/e of its height. The conductivity is averaged over the axes. The structure is VASP's relaxed one, with no thermal motion, so the temperature enters only by the Fermi function. Spin–orbit coupling, localisation beyond the cell, and a real sample's impurities, voids and surfaces are left out.", "known_error": "It narrowly missed our bar on 93 measured amorphous metals with under 40% of Mn, Fe and Co. It was about 10% low on average, and the root-mean-square error of the logarithm was 26% (32% among films), against 53% for one constant. By a split made afterwards, the 71 that are based on transition metals give 21% against 28%, with 83% of clearly different pairs in the right order, where our bar is 85%. All ten that measure over 300 µΩ cm came out at 0.4 to 0.7 of that. Only one of the 93 held nitrogen, and none was a boride or phosphide of an early transition metal.", "at_300_k_microohm_cm": 120.0, "at_other_broadenings_microohm_cm": {"0.05 eV": 120.0, "0.2 eV": 117.0, "0.4 eV": 113.0}, "notes_on_the_results": {"cautions": ["Among the checked alloys that were calculated at 100 to 200 µΩ cm, one constant did as well as this method (22%), so a small difference from another such alloy may not be real."]}}, "density_of_states": {"method": "Our sums over the same levels, in r²SCAN without spin, by our plane-wave PAW DFT code, each broadened by exp(−x²/s²) with s = 0.15 eV, and counting both spins.", "known_error": "It wasn't checked against measurements. A measured Sommerfeld coefficient is larger than the bare one, by the electrons' coupling to vibrations and spins.", "at_the_fermi_level_per_ev_and_atom": 0.77}, "run_times": ["r²SCAN ground state and Kubo–Greenwood sums in our DFT code (100 atoms): 331 s on 16 vCPUs (AMD EPYC)."]}